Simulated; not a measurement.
{"formula": "La3PuO4Cl4", "space_group": "Pmm2", "property": "refractive index and optical absorption", "method": {"name": "r²SCAN by independent particles, moved to HSE06's gap, without excitons, local fields, phonons or spin–orbit coupling", "program": "dft", "known_error": "In our test on PbTe, whose gap spin–orbit coupling nearly closes, this method falsely made it a solar cell of 28% efficiency."}, "notes": ["Spin–orbit coupling, which is left out, splits a partly filled f shell, and may change the gap and this spectrum markedly.", "The onsets share the error of HSE06's gap. We have no test on such magnets, and in our tests on four magnetic dioxides of actinides HSE06 missed the measured gap by 0.3 eV on average.", "Coordinates of k are in the reciprocal axes of the conventional cell.", "The remaining notes are on the crystal's structure and ground state.", "A partly filled 5f shell has several states in r²SCAN, and a calculation can end in one that is up to 0.1 eV per atom above the lowest, with another gap and another ranking of the magnetic orders.", "r²SCAN puts the filled 5f levels of plutonium too high and the empty ones too low, so the real gap may be much wider than r²SCAN's, as it was by 1.5 to 2 eV in our tests of three dioxides.", "With spin–orbit coupling a gap in r²SCAN is usually too narrow, so it needn't be nearer the real one than the gap without.", "r²SCAN can choose the wrong magnetic order, or give one to a crystal that really has none."], "caution": "Some of these results are doubtful; see the notes after them.", "structure": {"cell": {"a": 4.1, "b": 8.184, "c": 6.915}, "sites": [["La", "1a", 0, 0, 0], ["La", "2h", 0.5, 0.2504, 0.3539], ["Pu", "1b", 0, 0.5, 0.0093], ["O", "1c", 0.5, 0, 0.1774], ["O", "1d", 0.5, 0.5, 0.1773], ["O", "2g", 0, 0.2532, 0.1757], ["Cl", "1a", 0, 0, 0.5452], ["Cl", "1b", 0, 0.5, 0.5498], ["Cl", "2h", 0.5, 0.253, 0.8106]], "relaxed_in": "r²SCAN", "starting_structure": "a calculated one, made by putting other elements into a structure from the Materials Project or the Crystallography Open Database and relaxing it with the learned potential PET-OMat"}, "values": {"refractive_index_at_long_wavelengths": 1.92, "electronic_permittivity": 3.7, "refractive_index_at_589_nm": 1.95, "refractive_index_at_589_nm_by_polarisation": {"along a": 1.96, "along b": 1.97, "along c": 1.93}, "birefringence_at_long_wavelengths": 0.035, "birefringence_at_589_nm": 0.037, "abbe_number": 48, "onset_of_direct_absorption_at_1_per_μm_eV": 3.72, "onset_above_band_gap_eV": 0.51, "onset_of_direct_absorption_at_10_per_μm_eV": 6.49, "direct_absorption_at_589_nm_per_μm": 0, "efficiency_of_an_ideal_solar_cell_0.5_μm_thick_by_direct_absorption_percent": 0.9}, "ground_state": {"method": "r²SCAN", "program": "dft", "energy_above_hull_meV_per_atom": 4, "magnetic_order": "ferromagnetic", "kind_of_order_is_decided_in_this_method": false}, "notes_on_the_results": {"notes": ["Spin–orbit coupling takes much of r²SCAN's gap, so this spectrum, which lacks it, may be far from the real one.", "Every transition is moved up by 2.38 eV, which makes the least direct gap 3.27 eV, as in HSE06. The band gap in HSE06 is 3.21 eV, and without phonons nothing is absorbed between the two.", "The transition across r²SCAN's least direct gap, at the zone-boundary point k = (0, 0, 0.5), is forbidden or nearly so: its Kane energy 2|p|²/m is under 0.01 eV. No transition at that point up to 3.0 eV higher has a mean Kane energy of 1 eV.", "Direct absorption that is under 1 per μm, but can still matter in a thick piece, begins at the least direct gap of 3.27 eV.", "Some polarisation reaches 1 per μm at 3.40 eV, but from 4.61 to 5.18 eV none does, and only at 5.24 eV do they all. By axis, it is first reached at 3.40 eV along a, 5.22 eV along b and 3.75 eV along c. In between, the strongest absorption falls back to 0.00 per μm, at 4.26 eV.", "Up to 10 eV, the mean ε₂, smoothed by 0.1 eV, has peaks of 0.20 at 3.8 eV, 0.49 at 5.7 eV and 0.87 at 6.7 eV.", "The shift exceeds the gap that it corrects, so the strength of the absorption near the edge is uncertain. Where that absorption is strong, the index is uncertain too, even at long wavelengths. In a magnet one shift for all transitions is crude, and those within an ion's own shell, which colour many such crystals, are missing. With Pu, spin–orbit coupling could lower the edge by anything from almost nothing to about 1.2 eV, and no value from this spectrum is corrected for that. If p, d or f levels of Pu form a band edge, spin–orbit coupling mixes them, which can brighten a weak or forbidden transition, though not one that parity forbids, and can shrink the spread between polarisations. r²SCAN misplaces the f levels of La and Pu, so the transitions from or to them are unreliable.", "A weaker band lies below the main absorption, and the onset at 1 per μm may be either's.", "The remaining notes are on the crystal's structure and ground state.", "The ground state's moments on plutonium are the spins alone, without the orbital moments that spin–orbit coupling brings. The real moments on plutonium, and their order, may be quite different, or they may vanish.", "The magnetic order is undecided, since the lowest states are too close to rank with confidence."]}, "run_times": {"this_property": ["HSE06 single point with band energies, 2 runs (12 atoms, 45 k-points, bands at 8 k-points, spin-polarised): 8.4 to 17 min each on 16 vCPUs (Intel Xeon).", "PBEsol+U single point, 2 runs (12 atoms, 18 k-points, spin-polarised): 21 to 24 s each on 4 vCPUs (Intel Xeon).", "PBEsol+U search for the lowest filling of the orbitals (12 atoms, 18 k-points, spin-polarised, light settings): 1.7 min on 4 vCPUs (Intel Xeon).", "r²SCAN single point with independent-particle optics, 2 runs (12 atoms, 192 k-points, spin-polarised): 1.8 min (1 k-point for the optics, 66 empty bands) and 8.9 min (94 empty bands, k·p interpolation between the k-points) on 16 vCPUs (Intel Xeon).", "Together these used 9.7 vCPU-hours."]}}